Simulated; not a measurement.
{"property": "migration barrier of a dopant or an impurity", "host": "SiC", "host_structure": "3C", "guest": "Sn", "defect": "interstitial Sn", "charge": 2, "unpaired_electrons": 0, "choice_of_charge": "A rough first look in r²SCAN tried the charges +4, +2 and 0, and set aside 0, for which it had no lowest form that held its carriers. This one was taken as the lowest of the rest over part of the gap. It needn't be the stable one at a given Fermi level.", "definition": "The highest point of the lowest path that was found on which the guest can travel without end in at least one direction, counted from the defect's lowest form (a form is a relaxed local minimum), at a fixed charge and spin. As for diffusion in equilibrium, the path needn't pass through that form, though a guest that starts there has to get out of it first. The guest may take a host atom's site while that atom stays beside it (within 3.3 Å for the lowest form, unless the path has a lower one, and about 4.7 Å on the way, or 0.3 Å more in the larger cell). It leaves out the energy to form the defect, and any trapping at others.", "method": "Plane-wave PAW DFT in our DFT code, on the host's r²SCAN lattice, with the supercell fixed and all atoms free. Forms were relaxed from many starts and joined by climbing-image elastic bands, in r²SCAN at 420 eV, in 128 sites with one mean-value k-point. The search then went on from its low forms and hops in 250 sites with one mean-value k-point. In all it took 273 relaxations and 160 bands in r²SCAN. r²SCAN's barrier is from single points on the deciding structures, at 520 eV with 2×2×2 k-points. HSE06's adds to each of those the change from r²SCAN to HSE06 in the 128-site cell, where both relaxed the forms and the bands. HSE06 had no search of its own. The barrier has no spin polarisation. Single points at 420 eV, with the searches' k-points, then tested the lowest form and the highest saddle against r²SCAN's triplet and, if that lay under 2.5 eV above, against a start with opposite spins. Warnings about magnetism can come from those. A charged cell has a uniform background, and no correction, which would nearly cancel in a barrier. There is no zero-point, thermal, spin–orbit or added dispersion term.", "known_errors": "Against measured barriers of interstitials, r²SCAN missed 13 in covalent semiconductors, mostly silicon, by 0.11 eV on average (at worst 0.75 too low); 5 of H, Li and He in TiO₂, SnO₂ and In₂O₃ by 0.42 eV on average (at worst 1.15 too low); and 10 loosely measured ones, most in nitrides, by 0.43 eV on average (at worst 1.15 too low). HSE06 did about as well. None was of a halogen or in HfO₂, ZrO₂ or Al₂O₃, and a measured barrier can include trapping or be along a harder direction. The search can miss a lower form or path. A second one, with other random starts and twice the effort, moved 3 of 97 barriers by over 0.1 eV. VASP, on the same structures, came within 0.02 eV of 18 r²SCAN barriers of closed-shell defects in hosts with a gap, on average, and 0.11 at worst.", "doubts": ["Some of these results are doubtful; see the notes after them."], "migration_barrier_eV": {"r2SCAN": 3.94, "HSE06": 4.13}, "r2SCAN_barrier_is_for_travel": "in all three dimensions", "directions": {"about": "These are r²SCAN's as relaxed, and those by extent count from form A. Directions and planes are in the conventional cell, and stand for their equivalents, which together may span more dimensions than one path does. All but the lowest had a lighter search, and so are upper bounds.", "r2SCAN_barriers_by_extent_of_travel_eV": {"in all three dimensions": 3.65}}, "path": {"about": "Structures and energies here are r²SCAN's as relaxed, before the final single points, and energies count from form A. A letter stands for all of a form's copies by symmetry, and a hop may be taken either way. Up to five of the lowest forms are listed, with those on the path. Other atoms than those named may lie well off their sites.", "forms": {"A": {"r2SCAN_energy_eV": 0.0, "is": "Sn on a site of Si, with a displaced Si atom 3.7 Å from it. Nearest to the guest are 4 C at 2.08 to 2.09 Å."}, "B": {"r2SCAN_energy_eV": 0.3, "is": "Sn 0.3 Å from a site of Si, with a displaced Si atom 2.5 Å from it. Nearest to the guest are 2 C at 2.01 to 2.02 Å, 2 C at 2.22 Å and 1 Si at 2.50 Å."}, "C": {"r2SCAN_energy_eV": 1.4, "is": "Sn on a site of Si, with a displaced Si atom 3.2 Å from it. Nearest to the guest are 4 C at 2.08 Å."}}, "hops": [{"hop": 1, "between": ["B", "A"], "largest_moves": "Si by 3.0 Å", "r2SCAN_energies_along_it_eV": [0.28, 1.4, 2.04, 1.52, 1.28, 0.9, 0.37, 0.01]}, {"hop": 2, "between": ["B", "B"], "largest_moves": "Sn by 2.6 Å, Si by 2.1 Å and Si by 2.1 Å", "r2SCAN_energies_along_it_eV": [0.28, 1.22, 2.22, 3.08, 3.65, 3.07, 2.22, 1.23, 0.28], "is_the_highest": true}], "a_sequence_of_hops_that_repeats": [1, 1, 2], "at_the_highest_saddle": "Nearest to the guest are 1 C at 1.91 Å and 2 Si at 2.34 Å.", "in_HSE06": "Its value is from another path than this one, which comes close in r²SCAN."}, "other_spins_with_energies_over_this_lowest_form": [{"unpaired_electrons": 2, "lowest_form_eV": {"r2SCAN": 0.46, "HSE06": 0.44}, "top_of_its_path_eV": {"r2SCAN": 4.08, "HSE06": 4.18}}], "r2SCAN_as_relaxed_by_sites_in_the_supercell_eV": {"128": 3.44, "250": 3.65, "128, for the larger cell's form and saddle": 3.73}, "structures": {"about": "The cells are the host's r²SCAN ones. The atoms are those within 4.5 Å of the guest, in Å from it, as r²SCAN relaxed them. The saddle needn't lie beside the lowest form.", "space_group": "F-43m (216)", "conventional_cell_ang": [[4.356, 0.0, 0.0], [0.0, 4.356, 0.0], [0.0, 0.0, 4.356]], "supercell_ang": [[0.0, 10.891, 10.891], [10.891, 0.0, 10.891], [10.891, 10.891, 0.0]], "lowest_form": ["Sn 0.00 0.00 0.00", "C -1.20 -1.20 1.20", "C 1.18 1.18 1.25", "C 1.18 -1.24 -1.18", "C -1.25 1.18 -1.18", "Si -0.01 -2.21 2.21", "Si -2.21 -0.01 2.21", "Si -2.21 -2.21 0.01", "Si 2.21 2.21 0.21", "Si 2.21 -0.21 -2.21", "Si -0.21 2.21 -2.21", "Si 2.22 -2.24 0.01", "Si 2.22 -0.01 2.24", "Si -0.01 2.22 2.24", "Si -0.01 -2.24 -2.22", "Si -2.24 2.22 0.01", "Si -2.24 -0.01 -2.22", "C -1.08 3.26 1.08", "C -1.08 -1.08 -3.26", "C 3.26 -1.08 1.08", "C -1.09 1.09 3.27", "C -1.09 -3.27 -1.09", "C -3.27 1.09 1.09", "C -3.27 -1.09 -1.09", "C 1.09 -3.27 1.09", "C 1.09 -1.09 3.27", "C 1.12 3.26 -1.12", "C 3.26 1.12 -1.12", "C 1.12 1.12 -3.26", "Si 2.15 2.16 -2.16", "Si -4.36 0.00 0.00", "Si 0.00 0.00 4.36", "Si 0.00 -4.36 0.00", "Si -0.03 4.40 0.03", "Si -0.03 -0.03 -4.40", "Si 4.41 -0.03 0.03"], "highest_saddle": ["Sn 0.00 0.00 0.00", "C -1.91 0.00 0.00", "Si 0.21 -1.65 1.65", "Si 0.21 1.65 -1.65", "C 1.00 -2.25 -0.01", "C 1.00 -0.01 -2.25", "C 1.00 0.01 2.25", "C 1.00 2.25 0.01", "Si 2.14 -1.12 -1.12", "Si 2.14 1.12 1.12", "Si -2.54 -1.16 -1.16", "Si -2.54 1.16 1.16", "C 3.15 0.00 0.00", "C -1.26 -2.15 -2.15", "C -1.26 2.15 2.15", "Si -0.17 -3.29 -1.09", "Si -0.17 -1.09 -3.29", "Si -0.17 1.09 3.29", "Si -0.17 3.29 1.09", "C -1.33 -2.29 2.29", "C -1.33 2.29 -2.29", "Si 2.10 -3.33 1.11", "Si 2.10 -1.11 3.33", "Si 2.10 1.11 -3.33", "Si 2.10 3.33 -1.11", "C -3.50 -2.24 0.01", "C -3.50 0.01 -2.24", "C -3.50 -0.01 2.24", "C -3.50 2.24 -0.01", "Si -2.38 -3.30 1.08", "Si -2.38 1.08 -3.30", "Si -2.38 -1.08 3.30", "Si -2.38 3.30 -1.08", "C 3.14 -2.19 2.19", "C 3.14 2.19 -2.19", "C 3.15 -2.20 -2.20", "C 3.15 2.20 2.20"]}, "notes_on_the_results": {"doubts": ["The final single points moved r²SCAN's barrier by +0.29 eV, so it depends on the k-points, or on which electronic state a run finds.", "In r²SCAN another form that isn't compact lies up to 0.3 eV below the one that the barrier counts from. It isn't the zero here, so the barrier may be too low by that much, or the defect may break up before it travels.", "At the lowest form or the saddle a carrier is only weakly bound, and spreads over much of the supercell.", "At the highest saddle the closed shell isn't the lowest electronic state. With opposite spins free to part, and no net moment, a single point is lower in HSE06, at its own highest saddle in the smaller cell, by 0.19 eV. The barrier as calculated is the closed shell's, and so may be too high, though another hop, which wasn't tested, could limit its fall."]}, "warnings_in_any_run_including_those_set_aside": {"cutoff_below_recommended": "The cutoff of 420 eV is below the recommended 500 eV.", "neb_end_point": "The first end point has a residual force of 0.156 eV/Å, so the barrier from this end point is underestimated.", "lost_moment": "An atom or the cell lost its initial magnetic moment.", "changed_spin": "The magnetic moment of an atom or the cell changed by 0.0 Bohr magnetons between two SCF runs.", "neb_electronic_states": "The barrier may be based on energies from two different electronic states.", "gap_may_close": "The band gap may be spurious or overestimated because this calculation uses exact exchange with too few k-points."}, "run_times": ["a first look at one charge, with several r²SCAN relaxations side by side, in our DFT code (129 atoms): 273 s on 16 vCPUs (AMD EPYC).", "a stretch of the search, which is many r²SCAN relaxations and elastic bands, in our DFT code, 11 runs (129 to 251 atoms): 1,648 to 7,597 s each on 16 vCPUs (AMD EPYC).", "r²SCAN single point, in our DFT code, 6 runs (129 atoms): 12 to 20 s each on 16 vCPUs (AMD EPYC).", "r²SCAN single point, at the higher cutoff and on the finer mesh, in our DFT code, 8 runs (251 atoms): 98 to 243 s each on 16 vCPUs (AMD EPYC).", "relaxations in r²SCAN and then in HSE06, in our DFT code, 2 runs (129 atoms): 90 to 213 s each on 16 vCPUs (AMD EPYC).", "elastic bands in r²SCAN and then in HSE06, with their ends' relaxations, in our DFT code, 6 runs (129 atoms): 864 to 1,650 s each on 16 vCPUs (AMD EPYC).", "HSE06 single point, in our DFT code, 2 runs (129 atoms): 74 to 118 s each on 16 vCPUs (AMD EPYC).", "r²SCAN single points that test a closed shell against spin-polarised states, in our DFT code (251 atoms): 284 s on 16 vCPUs (AMD EPYC).", "r²SCAN and HSE06 single points that test a closed shell against spin-polarised states, in our DFT code, 2 runs (129 atoms): 382 to 462 s each on 16 vCPUs (AMD EPYC)."]}